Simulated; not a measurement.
{"formula": "TaAgZn2", "space_group": "P4/mmm", "property": "Bader charges", "method": {"name": "r²SCAN, with Bader's analysis of the density", "program": "our DFT code", "known_error": "In our tests on over 100 crystals, our DFT code's and VASP's mean charges of an element differed by 0.01 e in the median, and by about 0.3 e at most, in perchlorates, where our DFT code's match a calculation with all the electrons."}, "notes": ["A Bader charge is not an oxidation state: in a salt it's usually smaller, and in an alloy it also counts how the atoms share the space.", "Our own script averages the atoms' charges, and gives any maximum of the density on a bond between two like atoms of a non-metal or metalloid to those atoms.", "Electrons between the atoms, as in an electride, count as an atom's unless the density has a maximum there.", "The values leave out spin–orbit coupling."], "structure": {"cell": {"a": 2.849, "c": 7.699}, "sites": [["Ta", "1a", 0, 0, 0], ["Ag", "1b", 0, 0, 0.5], ["Zn", "2h", 0.5, 0.5, 0.2551]], "relaxed_in": "r²SCAN", "starting_structure": "a calculated one from the Alexandria database"}, "values": {"mean_charges_e": {"Ta": 0.51, "Ag": -0.25, "Zn": -0.13}, "mean_basin_volumes_Å3": {"Ta": 16.9, "Ag": 17.3, "Zn": 14.2}}, "ground_state": {"method": "r²SCAN", "program": "our DFT code", "energy_above_hull_meV_per_atom": 80, "magnetic_order": "none"}, "run_times": {"this_property": ["Our DFT code, r²SCAN single point with Bader charges (4 atoms, 3,380 k-points): 22 s on 4 vCPUs (AMD EPYC)."]}}